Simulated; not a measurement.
{"material": "amorphous In₂O₃", "defect": "Ga in place of In", "method": "These results are calculated by density functional theory, in the hybrid HSE06 unless a key names another functional. The film is modelled by 6 periodic cells, with no surface, which were chosen from 8 for a low energy and a wide gap. First the learned potential PET-MAD-S 1.6 quenched them from the melt at about 60 K/ps, with springs to keep hot anions from pairing. r²SCAN then aged each by keeping whichever of over 100 local disturbances lowered it, and r²SCAN+rVV10 relaxed it to zero stress. Plain r²SCAN then relaxed its atoms once more. Each site is a random In atom of a cell. The film only relaxes about the defect, and isn't melted or annealed with it, so an impurity that was there during growth may be bonded otherwise. Our plane-wave PAW DFT code relaxed each charge at fixed volume and spin, first in r²SCAN (500 eV) from distorted starts and from the neighbouring charges' structures, and then in HSE06 (450 eV) from the best of those, at the k-point (¼, ¼, ¼), with Γ too for the band edges. Spin–orbit coupling and zero-point motion are left out. Charged cells have Kumagai and Oba's correction, and vertical levels that of Gake et al., both in our own code, with the film's dielectric constants from perturbation theory in r²SCAN, at Γ in one to three of its cells.", "known_error": "In our tests, mostly on vacancies, H and main-group guests in oxides and nitrides, a site's thermodynamic level in HSE06 moved by 0.05 eV in VASP at the same structures (root mean square), by 0.2 in a cell four times as large, and by 0.2 with 60% more starts, which moved a mean of six sites by 0.1. Most hardly moved, and a few by 1 eV or more. Those starts moved HSE06's vertical levels by 0.4 eV, and formation energies in both HSE06 and r²SCAN by 0.2, apart from two sites in Si₃N₄. Where we compared them, HSE06's gaps of such cells lay from about 1.5 eV under measured ones (SiO₂ and AlN) to about 1 over (Nb₂O₅), so whether a level near an edge is in a real film's gap isn't settled.", "check_against_measurements": "In HSE06, eleven vertical levels in amorphous oxides were 0.9 eV from measured absorption, photoemission and detrapping energies (root mean square), which misses our bar of 0.6, though an absorption also has the attraction that these leave out. The error in a change was 1.2 eV, against 2.1 for predicting none. HSE06's thermodynamic levels in two silicate glasses failed against redox potentials in melts: under 80% of pairs were in order, and changes were worse than predicting none. A melt compensates each charge and these cells don't, and the errors follow the defect's charge, by about 1 eV for each unit.", "definitions": "A level is the Fermi level at which two relaxed charges are equal in energy, whatever barrier lies between them. A vertical level keeps the atoms of its first charge, and has no attraction between electron and hole. Each method's edges are its own highest filled and lowest empty levels of the same cell with nothing added. They can be tail states, and they and the film's own traps can lie on the miscoordinated atoms that a fast quench leaves. U is the level at which a charge gains an electron less that at which it loses one. It is given only at sites where every carrier is on or beside the defect, and the spin on the Ga changes in both steps with no bond between anions made or broken, so its mean needn't be the difference of the mean levels. A carrier counts as spread if under about half of it lies in a sphere of 15 atoms' volume. So small a cell can't hold a shallow, hydrogen-like state. A state with no unpaired electron is spin-restricted. Each method has its own state of each charge, which is the lowest that it found, except that one with a spread carrier has to be 0.7 eV lower to count, and one with a carrier trapped elsewhere 0.5 eV. Charges that weren't tried can be lower, as the film itself can trap further carriers. A bond is any contact within 0.45 Å of the covalent radii's sum that no third atom bridges at over 80°. Formation energies have the Fermi level at the method's own valence edge, and exchange atoms with α-Ga and tetragonal In. They leave out what the glass itself gained, where undoing the defect shows a gain. If the Ga held all the change, its formal valence would be the charge plus 3. An atom's spin or share is that in its Voronoi cell.", "charges_tried": ["+1", "0", "−1", "−2"], "site": "2 of 6", "place_angstrom": [5.74, 3.12, 7.5], "bonds_of_the_In_that_was_there_in_r2scan": "O at 2.10, O at 2.10, O at 2.13, O at 2.16, O at 2.17 Å", "the_host_cells_atoms_by_number_of_bonds_in_r2scan": {"In": {"5": 19, "6": 22, "7": 1}, "O": {"3": 18, "4": 45}}, "structure_before_relaxing_made_from_the_r2scan_host": {"lattice_angstrom": [[11.011, 0.068, -0.165], [0.068, 11.144, -0.133], [-0.165, -0.133, 11.095]], "positions_angstrom": {"In1": [7.03, -0.02, 6.07], "In2": [4.35, 1.04, 2.38], "In3": [1.5, 3.74, 6.11], "In4": [4.07, 0.59, 5.66], "In5": [9.76, 1.9, 5.85], "In6": [2.06, 3.99, 1.46], "In7": [8.96, 6.76, 9.19], "In8": [4.43, 3.68, 4.16], "In9": [1.28, 1.37, 3.25], "In10": [10.32, 9.56, 10.02], "In11": [4.22, 0.92, 9.65], "In12": [7.34, 2.62, 3.41], "In13": [8.69, 1.76, 9.04], "In14": [-0.02, 4.13, 9.11], "In15": [7.25, 8.34, 1.1], "In16": [4.7, 8.83, 3.57], "In17": [3.18, 4.11, 9.5], "In18": [10.09, 4.4, 3.82], "In19": [7.63, 0.73, 0.72], "In20": [4.25, 5.98, 6.35], "In21": [1.49, 9.85, 4.96], "In22": [9.9, 9.94, 6.85], "In23": [6.92, 6.03, 3.45], "In24": [5.56, 6.45, 9.33], "In25": [1.92, 6.56, 4.07], "In26": [0.68, 6.75, 7.15], "In27": [6.13, 3.58, 0.26], "In28": [6.62, 7.95, 6.31], "In29": [1.81, 6.92, 10.54], "In30": [9.26, 10.92, 3.19], "In31": [9.79, 3.22, 0.81], "In32": [9.64, 7.81, 4.27], "In33": [10.13, 6.5, 1.19], "In34": [7.06, 9.64, 9.37], "In35": [8.12, 4.97, 6.66], "In36": [1.24, 9.05, 1.87], "In37": [1.43, 0.95, 7.62], "In38": [1.14, 0.89, 10.77], "In39": [4.53, 5.98, 1.22], "In40": [3.15, 8.77, 7.74], "In41": [4.33, 9.76, 0.11], "O42": [5.11, 10.19, 2.05], "O43": [9.52, 5.24, 10.54], "O44": [8.65, 11.01, 9.92], "O45": [2.85, 0.16, 3.95], "O46": [2.54, 7.28, 6.13], "O47": [4.61, 4.86, 8.09], "O48": [2.59, 8.57, 3.64], "O49": [8.52, 7.2, 2.42], "O50": [8.08, 10.14, 1.71], "O51": [0.18, 7.49, 3.02], "O52": [2.35, 1.99, 9.32], "O53": [7.79, 3.33, 7.94], "O54": [5.53, 1.05, 7.16], "O55": [5.88, -0.08, 10.57], "O56": [8.72, 9.61, 4.87], "O57": [3.71, 6.19, 10.29], "O58": [3.35, 0.65, 0.51], "O59": [6.16, 1.99, 1.69], "O60": [5.39, 7.1, 4.83], "O61": [9.91, 8.45, 8.28], "O62": [7.83, 2.53, 10.87], "O63": [9.98, 5.62, 7.68], "O64": [8.27, 4.38, 2.69], "O65": [6.4, 5.63, 0.02], "O66": [8.12, 6.62, 5.2], "O67": [0.27, 2.66, 4.56], "O68": [1.69, 4.87, 7.91], "O69": [3.0, 2.7, 2.93], "O70": [0.55, 10.55, 0.57], "O71": [0.06, 2.7, 7.42], "O72": [5.48, 9.96, 5.2], "O73": [7.41, 9.51, 7.35], "O74": [1.59, 7.82, 8.71], "O75": [5.72, 7.46, 2.23], "O76": [2.99, 4.85, 5.04], "O77": [5.36, 1.8, 4.26], "O78": [8.74, 3.63, 5.21], "O79": [0.32, 10.54, 3.27], "O80": [2.81, 2.13, 6.41], "O81": [2.68, 5.85, 2.25], "O82": [4.92, 7.66, 7.63], "O83": [0.08, 0.13, 6.09], "O84": [0.31, 5.56, 5.18], "O85": [8.73, 0.65, 7.25], "O86": [5.87, 4.4, 5.75], "O87": [5.76, 8.32, 10.48], "O88": [10.94, 4.69, 1.92], "O89": [8.12, 1.07, 4.62], "O90": [10.43, 2.46, 10.0], "O91": [9.04, 1.66, 2.17], "O92": [0.21, 7.83, 0.25], "O93": [3.97, 3.93, 0.47], "O94": [3.68, 10.12, 9.2], "O95": [0.08, 8.41, 5.86], "O96": [0.82, 2.22, 1.38], "O97": [8.41, 8.28, 10.51], "O98": [1.36, 4.76, 10.62], "O99": [7.26, 6.47, 7.96], "O100": [0.39, 10.95, 8.88], "O101": [2.91, 8.42, 0.78], "O102": [5.14, 2.74, 9.5], "O103": [5.55, 4.65, 2.72], "O104": [2.72, 10.44, 6.56], "Ga105": [5.74, 3.12, 7.5]}}, "gap_in_hse06_ev": 2.09, "gap_in_r2scan_ev": 1.08, "levels": [{"charges": "+1/0", "above_valence_edge_in_hse06_ev": 0.71, "below_conduction_edge_in_hse06_ev": 1.38, "above_valence_edge_in_r2scan_ev": 0.06, "notes_on_hse06": ["Here the spin changes on the atoms beside the Ga, and hardly on the Ga itself."]}, {"charges": "0/−1", "above_valence_edge_in_hse06_ev": null, "below_conduction_edge_in_hse06_ev": null, "notes_on_hse06": ["Here there is no value, as a carrier is spread over the cell at charge −1."]}, {"charges": "−1/−2", "above_valence_edge_in_hse06_ev": null, "below_conduction_edge_in_hse06_ev": null, "notes_on_hse06": ["Here there is no value, as a carrier is spread over the cell at charge −1 and −2."]}], "vertical_levels": [{"from_charge": "+1", "to_charge": "0", "above_valence_edge_in_hse06_ev": 2.28, "below_conduction_edge_in_hse06_ev": -0.19, "notes_on_hse06": ["Here it lies within the conduction band."]}], "states_in_hse06": [{"charge": "+1", "unpaired_electrons": 1, "carriers": "on or beside the defect", "lowest_of_the_charges_tried_at_fermi_levels": "below 0.71 eV", "formation_energy_in_r2scan_ev": -0.65, "correction_included_in_hse06_ev": 0.02, "bonds_of_the_added_Ga": "O at 1.86, O at 1.91, O at 1.91, O at 2.01, O at 2.02 Å", "atoms_with_most_spin": [{"atom": "O86", "spin": 0.68, "from_the_added_atom_angstrom": 2.0, "bonds": "Ga at 2.01, In at 2.43, In at 2.49, In at 2.50 Å"}, {"atom": "O47", "spin": 0.29, "from_the_added_atom_angstrom": 2.0, "bonds": "Ga at 2.02, In at 2.12, In at 2.28, In at 2.32 Å"}], "other_minima": [{"uncorrected_energy_over_this_in_hse06_ev": 0.45, "unpaired_electrons": 1}, {"uncorrected_energy_over_this_in_hse06_ev": 0.55, "unpaired_electrons": 1}], "unpaired_electrons_tried_in_either_method": [1], "starts": {"HSE06": 3, "r²SCAN": 13}, "largest_force_ev_per_angstrom": 0.026, "relaxed_positions_of_atoms_that_moved_over_0.15_angstrom": {"In1": [6.93, 0.13, 6.1], "In22": [9.76, 9.93, 6.76], "In39": [4.43, 6.21, 1.04], "O47": [4.79, 4.77, 7.97], "O54": [5.48, 1.27, 7.2], "O57": [3.71, 6.16, 10.03], "O61": [9.86, 8.61, 8.32], "O64": [8.57, 4.25, 2.42], "O70": [0.76, 10.49, 0.58], "O77": [5.25, 1.7, 4.31], "O80": [2.67, 2.07, 6.39], "O81": [2.91, 5.75, 2.4], "O86": [5.85, 4.25, 6.09], "O88": [11.12, 4.74, 1.91], "O93": [4.05, 4.06, 0.5], "O100": [0.46, 11.06, 9.01], "O101": [3.04, 8.21, 0.74], "O103": [6.0, 4.35, 3.24], "Ga105": [5.86, 3.07, 7.71]}}, {"charge": "0", "unpaired_electrons": 0, "lowest_of_the_charges_tried_at_fermi_levels": "above 0.71 eV", "formation_energy_in_r2scan_ev": -0.59, "bonds_of_the_added_Ga": "O at 1.89, O at 1.94, O at 1.96, O at 2.00, O at 2.02 Å", "unpaired_electrons_tried_in_either_method": [0], "starts": {"HSE06": 2, "r²SCAN": 9}, "largest_force_ev_per_angstrom": 0.013, "relaxed_positions_of_atoms_that_moved_over_0.15_angstrom": {"In1": [6.94, 0.12, 6.12], "In22": [9.78, 9.9, 6.75], "O53": [7.6, 3.35, 7.97], "O54": [5.48, 1.33, 7.09], "O80": [2.67, 2.08, 6.35], "O86": [5.82, 4.28, 5.9], "O100": [0.51, 10.98, 8.98]}}, {"charge": "−1", "unpaired_electrons": 1, "carriers": "some spread over the cell", "bonds_of_the_added_Ga": "O at 1.89, O at 1.94, O at 1.96, O at 2.00, O at 2.02 Å", "atoms_with_most_spin": [{"atom": "In32", "spin": 0.02, "from_the_added_atom_angstrom": 6.9, "bonds": "O at 2.10, O at 2.12, O at 2.15, O at 2.15, O at 2.24 Å"}], "other_minima": [{"uncorrected_energy_over_this_in_hse06_ev": 0.06, "unpaired_electrons": 1}], "unpaired_electrons_tried_in_either_method": [1], "starts": {"HSE06": 3, "r²SCAN": 11}, "largest_force_ev_per_angstrom": 0.011, "relaxed_positions_of_atoms_that_moved_over_0.15_angstrom": {"In1": [6.94, 0.12, 6.12], "In22": [9.78, 9.9, 6.75], "O53": [7.6, 3.35, 7.98], "O54": [5.48, 1.33, 7.11], "O80": [2.68, 2.08, 6.35], "O86": [5.82, 4.27, 5.91], "O100": [0.51, 10.97, 8.98]}}, {"charge": "−2", "unpaired_electrons": 0, "carriers": "some spread over the cell", "bonds_of_the_added_Ga": "O at 1.89, O at 1.95, O at 1.96, O at 2.00, O at 2.01 Å", "other_minima": [{"uncorrected_energy_over_this_in_hse06_ev": 0.09, "unpaired_electrons": 0}], "unpaired_electrons_tried_in_either_method": [0, 2], "starts": {"HSE06": 2, "r²SCAN": 19}, "largest_force_ev_per_angstrom": 0.015, "relaxed_positions_of_atoms_that_moved_over_0.15_angstrom": {"In1": [6.93, 0.12, 6.13], "In22": [9.78, 9.9, 6.74], "O53": [7.59, 3.34, 7.98], "O54": [5.47, 1.32, 7.13], "O80": [2.68, 2.08, 6.35], "O86": [5.82, 4.26, 5.91], "O100": [0.51, 10.97, 8.98]}}]}